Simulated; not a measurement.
{"formula": "C4H12N2S2Zn", "space_group": "C2/c", "property": "band gap under pressure", "method": {"name": "r²SCAN+rVV10, from cells of slightly less and more volume with the shape and atoms relaxed, at 0 K", "program": "dft", "known_error": "In our tests of r²SCAN on nine mostly stiff crystals without moments, the gap's dE/d ln V was on average 1.0 eV from the measured one and its dE/dP 7 meV per GPa, though a soft crystal's error per GPa can be many times that."}, "notes": ["Its molecules, chains or layers are only weakly bound to one another, so the modulus, and any slope per GPa, is rough.", "The remaining notes are on the crystal's structure and ground state.", "In a crystal of molecules, the gap in r²SCAN+rVV10 was typically 35 to 45% narrower than by G₀W₀ in our tests."], "structure": {"cell": {"a": 17.914, "b": 4.822, "c": 9.911, "beta": 107.48}, "sites": [["N", "8f", 0.0829, 0.034, 0.3799], ["H", "8f", 0.0744, 0.0935, 0.4733], ["H", "8f", 0.0833, 0.2159, 0.3257], ["H", "8f", 0.163, 0.2757, 0.9751], ["H", "8f", 0.1688, 0.0116, 0.6984], ["H", "8f", 0.2073, 0.0464, 0.4554], ["H", "8f", 0.226, 0.2969, 0.7828], ["Zn", "4e", 0, 0.7797, 0.25], ["C", "8f", 0.1599, 0.099, 0.9044], ["C", "8f", 0.1696, 0.1938, 0.7645], ["S", "8f", 0.0917, 0.4306, 0.6668]], "relaxed_in": "r²SCAN+rVV10", "starting_structure": "a measured one from the Crystallography Open Database"}, "values": {"gap_slope_with_pressure_meV_per_GPa": 195, "gap_slope_with_log_volume_eV": -2.17, "least_direct_gap_slope_with_log_volume_eV": -2.09, "hydrostatic_bulk_modulus_GPa": 11.2}, "ground_state": {"method": "r²SCAN+rVV10", "program": "dft", "energy_above_hull_meV_per_atom": 107, "band_gap_eV": 4.29, "magnetic_order": "none"}, "notes_on_the_results": {"notes": ["With 2% less and more volume (steps of 0.02 in ln V), and the shape and atoms relaxed, the pressure changes by +0.24 and −0.21 GPa, which is a bulk modulus of 11.2 GPa. Each 1% of volume changes a by 0.41%, b by 0.16% and c by 0.50%, and the angles too.", "The r²SCAN+rVV10 gap changes by +42 meV when squeezed and by −45 meV when stretched, so dE/d ln V is −2.17 eV and dE/dP is 194.5 meV per GPa.", "The least direct gap changes by +43 meV when squeezed and by −41 meV when stretched, so its dE/d ln V is −2.09 eV and its dE/dP is 187.3 meV per GPa.", "The remaining notes are on the crystal's structure and ground state.", "Its volume ends 6% smaller than in the measured structure from which it began. The calculation leaves out thermal and zero-point expansion."]}, "run_times": {"this_property": ["r²SCAN+rVV10 relaxation in a fixed cell, 9 runs (42 atoms, 108 k-points): from 12 s (1 step) to 31 s (8 steps) on 16 vCPUs (AMD EPYC), summing to 2.9 min.", "r²SCAN+rVV10 single point with band energies, 3 runs (42 atoms, 24 k-points, bands at 44 k-points): 6 to 11 s each on 16 vCPUs, summing to 25 s.", "Together these used 54 vCPU-minutes."]}}